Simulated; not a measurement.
{"formula": "MgV2O4", "space_group": "I4_1/a", "property": "a calculation that gave no result", "of": {"calculation": "a core-hole calculation", "settings": {"element": "O", "functional": "r2scan+u"}}, "method": {"name": "a core-hole calculation in r²SCAN+U, for the crystal as relaxed in r²SCAN+U (U = 1 eV on V)", "program": "dft"}, "notes": ["The remaining notes are on the crystal's structure and ground state.", "In our tests on oxides, the gap in r²SCAN with a U missed measured ones by 0.5 eV on average, and was about as often too wide as too narrow.", "r²SCAN+U can choose the wrong magnetic order, or give one to a crystal that really has none.", "With a U, an order of the d orbitals can distort a crystal far more than it really does."], "structure": {"origin_choice": 2, "cell": {"a": 5.991, "c": 8.342}, "sites": [["Mg", "4a", 0, 0.25, 0.125], ["V", "8d", 0, 0, 0.5], ["O", "16f", 0.0083, 0.0189, 0.7396]], "relaxed_in": "r²SCAN+U (U = 1 eV on V)", "starting_structure": "a measured one from the Crystallography Open Database"}, "ground_state": {"method": "r²SCAN+U", "program": "dft", "energy_above_hull_meV_per_atom": 0, "magnetic_order": "antiferromagnetic"}, "notes_on_the_results": {"notes": ["The DFT code gave no binding energy, since with the hole the supercell's moments or occupations changed by more than it allows for a hole.", "The remaining notes are on the crystal's structure and ground state.", "The crystal's relaxation began in space group Fd-3m with 14 atoms in the primitive cell, and didn't keep that symmetry."]}, "run_times": {"this_calculation": ["r²SCAN+U single point (28 atoms, 32 k-points, spin-polarised): 14 s on 4 vCPUs (AMD EPYC).", "PBEsol+U DFPT permittivity and Born charges with their ground state (28 atoms, 64 k-points, 64-point k-mesh for the field's response in a reduced basis, spin-polarised): 6.0 min on 16 vCPUs (AMD EPYC).", "pydefect, image-charge correction: 2 s on 4 vCPUs (AMD EPYC).", "r²SCAN+U ΔSCF core-level binding energy from a ground state and a core-hole run, with its final state rejected (56 atoms, 16 k-points, spin-polarised): 4.5 min on 16 vCPUs (AMD EPYC).", "Together these used 2.8 vCPU-hours."]}}